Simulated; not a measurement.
{"title": "Si dissolved in Ta₂N", "series": ["Guests in Ta₂N, between the sites", "Guests in Ta₂N, on the N site", "Guests in Ta₂N, on the Ta site", "Si in conducting nitrides, between the sites", "Si in conducting nitrides, on a metal's site", "Si in conducting nitrides, on a non-metal's site"], "method": "Plane-wave PAW DFT in our DFT code, in a neutral periodic cell of the ideal crystal, of fixed size, at 0 K, with no zero-point energy or spin–orbit coupling. The learned potential PET-OMat-S 1.0 proposed starting structures, and gives none of the values. r²SCAN relaxed them with quicker settings: a 2×2×2 k-mesh, a smearing of 0.2 eV, coarser grids, larger cores for a host's late metals, and plane waves that fade out around 390 eV. r²SCAN's energies are single points at those structures, on a 6×6×6 mesh (interpolated from a coarser one) with that cutoff at 510 eV and a search for lower electronic and magnetic states, and are extrapolated from a smearing of 0.1 eV to none. PBEsol, RPBE and optB86b-vdW gave single points on the coarse mesh, with spin only where r²SCAN has moments and with those structures stretched to each one's own lattice, and take r²SCAN's correction for the mesh. Tantalum has 13 valence electrons.", "definitions": "A solution energy is that of putting one guest atom in the crystal, and is positive where that costs energy. The guest comes from diamond-cubic Si. A removed host atom goes to a reservoir at either of two limits. Each is where the host meets that pure element (body-centred cubic Ta; N₂ gas) or, if that comes first, where the other element's vacancies cost nothing. Each method has its own limits, which are named as in r²SCAN. These are outer bounds, which ignore antisites, the host's other compounds and any that the guest would form. A relaxation volume is by how much the defect would swell the crystal at a fixed shape (which the bulk modulus also assumes), from the cell's pressure. The strain energy is roughly what that swelling would take off the solution energy, and hasn't been taken off. A route's highest saddle includes the making of any vacancy, and so is its activation energy in equilibrium, along its easiest direction. Routes and sites that aren't listed aren't compared, and may be lower.", "known_errors": "These solution energies haven't been checked against measurements. Interstitials' barriers in compounds haven't been checked against measurements. In compounds, activation energies were on average 51% off the measured ones, and 9 of 10 were too high. That misses our mark for the values. In tests, a final mesh 1.6 times as dense moved 9 solution energies by 0.03 eV on average (0.9% of their size, and 0.06 eV at most). Cells of twice the size moved 15 solution energies by 0.05 eV on average (1.4% of their size, and 0.19 eV at most). VASP in our DFT code's place moved 9 solution energies by 0.01 eV on average (0.3% of their size, and 0.03 eV at most).", "host": {"name": "Ta₂N", "structure": "ε-Fe₂N type, a hexagonal metal with half its octahedral holes filled", "space_group": "P-31m (162)", "r²SCAN lattice constants, Å": [5.29, 5.29, 4.931], "r²SCAN bulk modulus, GPa": 298, "supercell": "108 sites, at least 11.67 Å from their images", "formation energy, eV per atom": {"r²SCAN": -1.03, "PBEsol": -1.06, "RPBE": -0.78, "optB86b-vdW": -1.03}, "r²SCAN mean Bader charges, e": {"Ta": 0.93, "N": -1.86}, "r²SCAN chemical potentials, in eV from the pure elements'": {"Ta-rich": {"Ta": 0.0, "N": -3.09}, "N-rich": {"Ta": -1.54, "N": 0.0}}}, "sites": {"on the Ta site": {"solution energy, eV": {"against pure Ta": {"r²SCAN": 3.14, "PBEsol": 2.78, "RPBE": 2.8, "optB86b-vdW": 2.92}, "Ta-rich": {"r²SCAN": 3.14, "PBEsol": 2.78, "RPBE": 2.8, "optB86b-vdW": 2.92}, "N-rich": {"r²SCAN": 1.6, "PBEsol": 1.19, "RPBE": 1.63, "optB86b-vdW": 1.37}}, "agreement": "r²SCAN, PBEsol, RPBE and optB86b-vdW put its value against pure Ta from 2.78 to 3.14 eV, a spread of 11% of r²SCAN's value.", "in r²SCAN": {"guest's nearest atoms' distances, Å": {"N": [2.0, 2.52, 2.52]}, "guest's Bader charge, e": -0.04, "guest's Bader volume, Å³": 15.5, "guest's moment, μB": 0.0, "relaxation volume, Å³": -1.0, "those distances in the perfect crystal, Å": {"N": [2.14, 2.16, 2.16]}, "guest's distance from the site, Å": 0.32, "largest move of a host atom, Å": 0.13, "strain energy of the fixed cell, eV": 0.0, "atoms around the guest (x y z from it, Å)": "N 1.72 0.00 1.02; N -1.08 -1.62 -1.61; N -1.07 1.62 -1.61; Ta 0.77 -1.54 2.15; Ta 0.77 1.54 2.15; Ta -1.84 0.00 2.07; Ta 2.48 -1.50 -0.29; Ta 2.48 1.51 -0.29; Ta -0.15 -3.03 -0.29; Ta -0.15 3.04 -0.30; Ta -2.74 -1.52 -0.33; Ta -2.74 1.53 -0.33; Ta 0.69 -1.51 -2.76; Ta 0.69 1.51 -2.76; Ta -1.92 0.00 -2.74"}}, "on the N site": {"solution energy, eV": {"against pure N": {"r²SCAN": 5.15, "PBEsol": 5.29, "RPBE": 4.39, "optB86b-vdW": 5.25}, "Ta-rich": {"r²SCAN": 2.07, "PBEsol": 2.12, "RPBE": 2.04, "optB86b-vdW": 2.16}, "N-rich": {"r²SCAN": 5.15, "PBEsol": 5.29, "RPBE": 4.39, "optB86b-vdW": 5.25}}, "agreement": "r²SCAN, PBEsol, RPBE and optB86b-vdW put its value against pure N from 4.39 to 5.29 eV, a spread of 17% of r²SCAN's value.", "in r²SCAN": {"guest's nearest atoms' distances, Å": {"Ta": [2.36, 2.36, 2.36, 2.36, 2.36, 2.36]}, "guest's Bader charge, e": -1.26, "guest's Bader volume, Å³": 15.7, "guest's moment, μB": 0.0, "relaxation volume, Å³": 13.9, "those distances in the perfect crystal, Å": {"Ta": [2.16, 2.16, 2.16, 2.16, 2.16, 2.16]}, "guest's distance from the site, Å": 0.0, "largest move of a host atom, Å": 0.23, "strain energy of the fixed cell, eV": 0.13, "atoms around the guest (x y z from it, Å)": "Ta -1.91 -0.13 1.37; Ta -1.07 -1.59 -1.37; Ta -0.84 1.72 -1.37; Ta 1.07 -1.59 1.37; Ta 0.84 1.72 1.37; Ta 1.91 -0.13 -1.37; N -2.70 -1.56 0.00; N 2.70 -1.56 0.00; N 0.00 3.12 0.00", "each Wyckoff site's energy over the lowest, with the quicker settings, eV": [["1a", 0.99], ["2d", 0.0]]}}, "added, as an interstitial": {"solution energy, eV": {"r²SCAN": 4.32, "PBEsol": 4.24, "RPBE": 4.2, "optB86b-vdW": 4.2}, "agreement": "r²SCAN, PBEsol, RPBE and optB86b-vdW put it from 4.20 to 4.32 eV, a spread of 3% of r²SCAN's value.", "in r²SCAN": {"form": "The guest is on a site of N, 0.2 Å from its centre. An atom of N (2.7 Å from the guest) lies off the sites, 2.15 Å from an atom of Ta.", "guest's nearest atoms' distances, Å": {"Ta": [2.33, 2.33, 2.33, 2.39, 2.39, 2.39], "N": [2.69]}, "guest's Bader charge, e": -1.07, "guest's Bader volume, Å³": 15.0, "guest's moment, μB": 0.0, "relaxation volume, Å³": 16.7, "atoms around the guest (x y z from it, Å)": "Ta 1.97 -0.17 -1.23; Ta -0.84 1.79 -1.23; Ta -1.13 -1.62 -1.23; Ta 0.83 1.66 1.51; Ta 1.02 -1.55 1.51; Ta -1.85 -0.11 1.50; N 0.00 0.00 2.69; N 2.69 -1.57 0.21; N 0.01 3.12 0.20; N -2.71 -1.55 0.20", "strain energy of the fixed cell, eV": 0.18}}}, "compared": {"Ta-rich": {"lowest of these sites": {"r²SCAN": "N site", "PBEsol": "N site", "RPBE": "N site", "optB86b-vdW": "N site"}, "each route's highest saddle over the guest on its lowest site, eV": {"as an interstitial": {"r²SCAN": 4.48, "PBEsol": 4.2, "RPBE": 4.18, "optB86b-vdW": 4.06}, "by Ta vacancies": {"r²SCAN": 6.02, "PBEsol": 5.96, "RPBE": 5.31, "optB86b-vdW": 5.82}}, "lowest of these routes": {"r²SCAN": "as an interstitial", "PBEsol": "as an interstitial", "RPBE": "as an interstitial", "optB86b-vdW": "as an interstitial"}}, "N-rich": {"lowest of these sites": {"r²SCAN": "Ta site", "PBEsol": "Ta site", "RPBE": "Ta site", "optB86b-vdW": "Ta site"}, "each route's highest saddle over the guest on its lowest site, or in a pair with a vacancy where that lies lower, eV": {"as an interstitial": {"r²SCAN": 5.18, "PBEsol": 5.13, "RPBE": 4.6, "optB86b-vdW": 4.85}, "by Ta vacancies": {"r²SCAN": 3.63, "PBEsol": 3.72, "RPBE": 3.38, "optB86b-vdW": 3.51}}, "such a pair's depth under the lowest site, with its vacancy paid for and with no clusters, eV": {"on Ta sites": {"r²SCAN": 0.24, "PBEsol": -0.19, "RPBE": 0.01, "optB86b-vdW": -0.03}}, "lowest of these routes": {"r²SCAN": "by Ta vacancies", "PBEsol": "by Ta vacancies", "RPBE": "by Ta vacancies", "optB86b-vdW": "by Ta vacancies"}}}, "run_times": ["r²SCAN relaxation of the perfect supercell, in our DFT code (108 atoms): 62 s on 16 vCPUs (AMD EPYC).", "r²SCAN single points at the full cutoff, on the fine mesh with a search for lower electronic states, and on the coarse mesh, in our DFT code, 7 runs (108 to 109 atoms): 356 to 1,188 s each on 32 vCPUs (AMD EPYC, Intel Xeon).", "single points in PBEsol, RPBE, optB86b-vdW, in our DFT code, 4 runs (108 to 109 atoms): 112 to 839 s each on 8 vCPUs (AMD EPYC, Intel Xeon).", "relaxations of a reference crystal or molecule in each functional, in our DFT code, 8 runs (1 to 9 atoms): 5 to 60 s each on 8 vCPUs (AMD EPYC).", "a search for single sites' forms with the learned potential PET-OMat-S 1.0, which only proposes structures, 2 runs (108 atoms): 140 to 144 s each on 4 vCPUs (AMD EPYC).", "r²SCAN relaxations of one site, in our DFT code, 2 runs (108 atoms): 112 to 221 s each on 8 vCPUs (AMD EPYC, Intel Xeon).", "a search for forms and paths with the learned potential PET-OMat-S 1.0, which only proposes structures (109 atoms): 1,487 s on 8 vCPUs (AMD EPYC).", "a stretch of the search for the lowest path, which is many r²SCAN relaxations and elastic bands, in our DFT code, 2 runs (109 atoms): 1,817 to 2,762 s each on 16 vCPUs (AMD EPYC).", "single points in HSE06, in our DFT code (109 atoms): 57 s on one H200."]}